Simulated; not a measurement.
{"formula": "Y3Pt7Si4", "space_group": "C2/m", "property": "optical response and colour of a metal", "method": {"name": "r²SCAN", "program": "dft", "known_error": "In our tests on 21 metals, its reflectance near 633 nm missed the measured one by 4 percentage points in the median, but by 19 to 28 in copper, TiN and AuAl₂, and in an earlier test by 38 in VN."}, "notes": ["The spectrum is that of independent particles, without local fields or spin–orbit coupling. The free electrons' damping isn't calculated, but taken as 0.1 eV. The transitions between bands are smeared by 0.1 eV, and their lifetimes, which would smooth peaks and dips, are left out.", "A reflectance is a flat surface's at normal incidence, and the colour is that of its mirror reflection in daylight. They and ε are means over polarisations. The film is free-standing and has that mean ε, and the sunlight is AM1.5G. The sphere is far smaller than the wavelength, and a value for a range is a mean over photon energy. The dip is the lowest clear local minimum from 390 to 750 nm, and its place is only rough.", "The lowest plasmon is taken as the first energy at which ε₁ rises through zero with an ε₂ under 2, or under 5 if that zero is sharp. The strongest peak of energy loss can lie far higher. Over 8 eV ε₁ often grazes zero, so the plasmon can be many eV wide, and another zero could have counted. Its energy hasn't been tested against measurement."], "values": {"unscreened_plasma_energy_of_free_electrons_eV": 2.9, "least_unscreened_plasma_energy_over_polarisations_eV": 2.36, "polarisation_of_plasmon_and_onset": "in the direction in which the crystal conducts best", "lowest_plasmon_eV": 17.48, "interband_onset_eV": null, "reflectance_percent": {"450 nm": 48, "550 nm": 45, "633 nm": 45, "650 nm": 46}, "permittivity_at_633_nm": {"ε1": 4.8, "ε2": 15}, "dip_in_reflectance": {"wavelength_nm": 580, "reflectance_percent": 44}, "interband_ε2": {"0.5 eV": 44, "0.75 eV": 46, "1 eV": 36, "1.25 eV": 27, "1.5 eV": 19, "2 eV": 15, "3 eV": 14, "5 eV": 7.9}, "colour_CIELAB": {"L*": 73, "a*": 0, "b*": -3, "C*": 3}, "sunlight_absorbed_by_an_opaque_piece_percent": 48, "daylight_through_a_10_nm_film_percent": 28, "width_of_hyperbolic_range_eV": 0.0, "absorption_of_a_small_sphere_in_water_um2_per_um3": {"400 to 700 nm": 14, "700 to 1350 nm": 6.2}, "mean_interband_ε2_from_800_to_2500_nm": 34}, "structure": {"cell": {"a": 15.415, "b": 4.015, "c": 9.403, "beta": 125.14}, "sites": [["Y", "2a", 0, 0, 0], ["Y", "4i", 0.3285, 0, 0.3314], ["Pt", "2c", 0, 0, 0.5], ["Pt", "4i", 0.1693, 0, 0.4179], ["Pt", "4i", 0.3044, 0, 0.9557], ["Pt", "4i", 0.4921, 0, 0.7348], ["Si", "4i", 0.1108, 0, 0.8251], ["Si", "4i", 0.3315, 0, 0.7271]], "relaxed_in": "r²SCAN", "starting_structure": "a calculated one from the Alexandria database"}, "ground_state": {"method": "r²SCAN", "program": "dft", "energy_above_hull_meV_per_atom": 14, "magnetic_order": "none"}, "notes_on_the_results": {"notes": ["The free electrons' plasma energy is 2.90 eV (3.4 along b, 2.9 at 9° from a and 2.4 nearly perpendicular to the ab plane). The plasmon is given for light polarised in the direction in which the crystal conducts best. That polarisation's ε₁ first rises through zero at 0.53 eV, but with an ε₂ of 44 that is too damped to count as a plasmon. The lowest zero that is sharp, or has little loss, is the plasmon at 17.48 eV.", "For light polarised in the direction in which the crystal conducts best, the ε₂ of the transitions between bands is already over 1 at 0.3 eV, the lowest energy that is looked at, so no onset is given. A clear window, in which it stays under 1 just above the plasmon, is looked for only where the plasmon lies under 5 eV.", "At 633 nm, depending on the polarisation, the reflectance runs from 41 to 48%, a contrast of 8 points by the unrounded values.", "The absorption of a small sphere of it in water has no strong, clear peak between 0.5 and 5 eV, but rises to 55 μm² per μm³ by 5 eV. The sphere's plasmon needs ε₁ near −3.5 and a small ε₂.", "From 6.48 eV to 8 eV, the highest that is looked at, ε₁ is negative for one polarisation and positive for another, and that is the widest of several such stretches. But to count as hyperbolic it has to be larger in size than ε₂ in both, and no such range is 0.05 eV wide. Within that stretch it comes nearest at 7.15 eV, where ε is −0.58 + 7.0i at 25° from c and 0.53 + 6.5i at 10° from a."]}, "run_times": {"this_property": ["r²SCAN single point with independent-particle optics (14 atoms, 288 k-points, 210 bands, k·p interpolation between the k-points): 82 s on 16 vCPUs (AMD EPYC)."]}}